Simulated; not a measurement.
{"formula": "La0.1Y0.9NbO4", "space_group": "C2/c", "property": "random alloy", "of": {"alloy": "La1-xYxNbO4", "x": 0.9}, "method": {"name": "r²SCAN on a special quasirandom cell of 120 atoms, at 0 K and without the entropy of mixing; the gap is HSE06's without spin–orbit coupling, self-consistent on one k-point, plus what a dense mesh adds in the end members, and with degenerate band edges averaged", "program": "The DFT code, and icet 4.0 for the arrangement"}, "notes": ["A point with no name holds a band edge of an end member, and in the alloy may lie on a valley's slope.", "In our tests two codes' mixing energies differed by up to 1.3 meV per atom, which here would be 0.09 eV in the interaction parameter.", "The cell holds only 2 La atoms, so it is a rough stand-in for a random alloy, above all for the bowing.", "The distances are means over each shared site's 8 nearest atoms.", "Coordinates of k are in the reciprocal axes of the conventional cell."], "values": {"band_gap_eV": 5.25, "band_gap_with_spin_orbit_eV": 5.25, "gap_type": "indirect", "valence_top_at": "Γ", "conduction_bottom_at": "zone-boundary point k = (0, 1, 0)", "least_direct_gap_eV": 5.38, "gaps_to_the_conduction_edge_at_other_points_eV": {"near k = (0.11, 0.01, 0.38)": 5.26, "near k = (0.01, 0, 0.31)": 5.35, "near k = (0.8, 0, −0.34)": 5.5, "near k = (0.24, 1, −0.33)": 5.64}, "bowing_at_this_x_eV": 0.09, "end_members_gaps_in_this_structure_eV": {"LaNbO4": 5.37, "YNbO4": 5.24}, "mixing_energy_meV_per_atom": 3.9, "interaction_parameter_eV_per_shared_site": 0.259, "formation_energy_eV_per_atom": -3.455, "density_g_per_cm3": 5.57, "volume_Å3_per_atom": 12.47, "volume_above_vegards_law_percent": 0.0, "mean_nearest_neighbour_distances_Å": {"La–O": 2.46, "Y–O": 2.36}}, "structure": {"cell": {"a": 7.116, "b": 11.041, "c": 5.108, "beta": 131.77}, "sites": [[{"La": 0.1, "Y": 0.9}, "4e", 0, 0.1285, 0.25], ["Nb", "4e", 0, 0.608, 0.25], ["O", "8f", 0.1595, 0.2902, 0.6618], ["O", "8f", 0.246, 0.4673, 0.1991]], "relaxed_in": "r²SCAN", "starting_structure": "one between the relaxed LaNbO4 and YNbO4, both begun in the structure of LaNbO4, which is a measured one from the Crystallography Open Database"}, "ground_state": {"method": "r²SCAN", "program": "dft", "energy_above_hull_meV_per_atom": 4}, "notes_on_the_results": {"notes": ["The structure is the supercell's average, in LaNbO4's symmetry, and the atoms lie up to 0.11 Å from its sites. A learned potential took the relaxation's first steps, and DFT finished it.", "The formation energy is relative to double hcp La, hcp Y (ferromagnetic in r²SCAN, unlike the real metal; the moments lower that metal by about 40 meV per Y atom), bcc Nb and O₂ molecules."], "on_the_method": {"known_error": "In our tests on 35 oxides of early transition metals to which it gave over 4 eV, HSE06's gap was always wider than the measured one, mostly an edge of absorption, by 1.0 eV on average."}}, "run_times": {"this_property": ["r²SCAN single point, 6 runs (12 atoms): from 9 s (80 k-points) to 14 s (288 k-points) on 4 vCPUs, summing to 65 s.", "r²SCAN relaxation, 2 runs (12 atoms): 10 s (60 k-points, 8 steps) and 16 s (75 k-points, 6 steps) on 4 vCPUs.", "r²SCAN relaxation (120 atoms, 2×2×2 k-mesh, 5 steps): 1.8 min on 16 vCPUs (AMD EPYC).", "r²SCAN single point with band energies, 7 runs (12 atoms): from 6 s (10 k-points, bands at 6 k-points) to 17 s (60 k-points, bands at 119 k-points) on 4 vCPUs, summing to 62 s.", "r²SCAN single point with band energies, 2 runs: 7 s (12 atoms, 75 k-points, bands at 111 k-points) and 47 s (120 atoms, 1 k-point, bands at 10 k-points) on 16 vCPUs (AMD EPYC).", "The learned potential PET-MAD, first guess at the structure, which DFT may not use (12 atoms): 11 s on 4 vCPUs (Intel Xeon).", "The learned potential PET-MAD, relaxations of the shaken end members, with the choice of their supercell (120 atoms): 34 s on 4 vCPUs (Intel Xeon).", "HSE06 single point with band energies, 4 runs (12 atoms, bands at 6 k-points): from 16 s (32 k-points) to 25 s (10 k-points) on 16 vCPUs (AMD EPYC), summing to 75 s.", "icet and the learned potential PET-MAD, search for a special quasirandom structure, and its relaxation to start DFT from (120 atoms): 34 s on 4 vCPUs (Intel Xeon).", "r²SCAN+SOC single point with band energies, 2 runs (12 atoms, 10 k-points, bands at 6 k-points): 11 to 13 s each on 4 vCPUs (AMD EPYC).", "HSE06 single point with unfolded bands (120 atoms, 1 k-point, bands at 6 k-points): 46 min on 16 vCPUs (AMD EPYC).", "Together these used 13 vCPU-hours.", "Its runs, timed or not, include those on its pure end members."]}}